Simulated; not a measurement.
{"fragment": "Al(N(CH3)2)", "formula": "AlC2H6N", "face": "γ-TiAl(110)", "about": "Part of a network of reactions for the thermal atomic layer deposition of TiAl on itself. The slab was cut from the crystal at rev-vdW-DF2's lattice (a = 2.808, c = 4.064 Å), and is 8.4 Å thick, with its lowest 57% of atoms held and Al outermost. Its indices are those of the usual four-atom cell, whose a is √2 times that one. In rev-vdW-DF2 it had the lowest surface energy, by only 1 to 3%, of 8 endings of 5 low-index faces that aren't polar, each in its smallest cell, at chemical potentials midway between those of the film's equilibria with its two neighbouring solids. In rev-vdW-DF2's tests of this slab with Cl, CO and an adatom, a finer k-mesh than the energies' moved an energy of adsorption by up to 0.02 eV (1.3%), a wider cell (where the site was the same) by 0.02 eV (1.4%), and more held layers by 0.09 eV (6.0%), where the percentages are of those energies' mean size. The film is taken to be this form of the crystal, though it may grow in another, or be amorphous. The clean slab has no moment in rev-vdW-DF2, but r²SCAN+rVV10 has a magnetic state that is 5 meV an atom lower, which isn't used.", "method": "Plane-wave PAW DFT. rev-vdW-DF2 made the structures and vibrations, from starts that learned potentials proposed, and r²SCAN+rVV10, optB88-vdW and RPBE are single points on those structures. optB88-vdW is close kin to rev-vdW-DF2, so their agreement shows little, and RPBE has no dispersion, so it binds large fragments too weakly. A star marks what is adsorbed. Each fragment is alone in its cell on a clean face, where a film that grows is crowded and rough. Energies are electronic, with no zero-point energy unless they say so. The slab is Al48Ti36, with its lowest 48 atoms held, in a cell of 1.37 nm² by 27.5 Å, with a dipole correction. Its k-mesh is 2×2 shifted for structures and 3×3 for energies, which are extrapolated from a Gaussian smearing of 0.2 eV. Each energy had a search for lower electronic states. rev-vdW-DF2's also tested for a magnet, and the other methods have spin only where it found one. Free molecules and solids were relaxed in rev-vdW-DF2 too, in cells and meshes of their own, and each method has one cutoff for them and the slab. Atoms count as bonded within 1.22 times the sum of their covalent radii plus 0.1 Å, and hollows of different stacking aren't told apart. Wavenumbers are with the slab held still, so by the reduced mass the stretch of a bond to one of its atoms is too low, by up to about half where that atom is much the lighter.", "search": "The learned potential PET-MAD relaxed 112 starts, which were made by docking it at random sites. It then tried 64 changes to the lowest. Another learned potential relaxed 144 more starts. DFT relaxed 4 of the proposed structures.", "known_errors": ["Against 9 binding energies of H, O and small molecules on Ru, Rh and Ir, derived from measurements, the mean absolute error was 0.33 eV (29% of the mean size) in rev-vdW-DF2, 0.49 (43%) in r²SCAN+rVV10, 0.33 (29%) in optB88-vdW and 0.29 (25%) in RPBE. In rev-vdW-DF2, all of them were too strong. RPBE's error is mostly that of NH₃ and two alkanes, which it binds too weakly or not at all. In rev-vdW-DF2, 7 differences between them of over 0.2 eV (0.61 on average) were 25% off, and 100% had the right sign. So rev-vdW-DF2 missed our pass mark (0.2 eV and 25%, with differences under 50% off and 85% right in sign). Trends between faces are barely tested. No measured case had a halogen, a precursor or a large ligand, or was on Mo or a compound.", "In all 26 whole reactions that were checked against tabulated enthalpies (of metal halides, carbonyls and RuO₄), all four methods put the way from the gaseous precursor to the film too far uphill, by a mean 1.6 to 1.9 eV a molecule (47% to 57% of the mean size). Their spread doesn't show this error, and how it's shared among the steps is unknown.", "A random 75 early fragments were searched again, about three times as hard and from another seed. In rev-vdW-DF2 that found a state over 0.1 eV lower (3% of a mean formation energy) in 6 of them, by at most 0.8 eV. The larger ones among them had had about 50 to 65 starts on PET-MAD, where later ones have 112."], "formation_energy_eV": {"reaction": "Al(solid) + 2 CH4(g) + NH3(g) → Al(N(CH3)2)* + 2.5 H2(g)", "rev-vdW-DF2": 0.71, "r²SCAN+rVV10": 0.91, "optB88-vdW": 0.59, "RPBE": 1.73, "range": "1.14 eV, 116% of their mean size (0.32 eV without RPBE)", "signs": "agree"}, "in_rev-vdW-DF2": {"bonded": "Al to 4 Al and 1 Ti; N to 1 Al", "bonds_to_the_slab_Å": {"Al1–Ti(s)": [2.54], "Al1–Al(s)": [2.61, 2.64, 2.93, 3.0], "N6–Al(s)": [2.13]}, "own_bonds_Å": {"Al1–N6": 1.94, "C2–N6": 1.48, "N6–C7": 1.48}, "bader_charge_e": -0.71, "bader_charges_e": {"Al1": 0.18, "C2": 0.3, "N6": -1.5, "C7": 0.29}, "work_function_eV": {"clean": 4.29, "with_it": 3.73}, "d_band_centre_of_the_bonded_atoms_when_clean_eV": 1.13, "largest_move_of_a_slab_atom_Å": 0.27, "wavenumbers_cm-1": "88 91 102 168 190 223 247 257 272 340 391 524 890 1021 1074 1099 1132 1206 1384 1410 1415 1435 1438 1452 2891 2893 2946 2955 2967 2989", "poses_and_their_eV_above_it_on_the_structures_mesh": [["Al to 4 Al and 1 Ti; N to 1 Al", 0.0], ["Al to 4 Al and 1 Ti", 0.07]], "structure_Å": "Al1 0.00 0.00 1.08; C2 2.25 0.12 3.02; H3 3.20 -0.38 3.28; H4 1.71 0.36 3.95; H5 2.50 1.06 2.50; N6 1.44 -0.75 2.15; C7 1.13 -2.00 2.88; H8 0.62 -1.78 3.83; H9 2.06 -2.56 3.10; H10 0.48 -2.65 2.27; Ti(s) 0.12 0.40 -1.42; Al(s) 2.23 -1.03 0.19; Al(s) -2.21 -1.02 0.06; Al(s) 2.10 1.81 -0.07; Al(s) -2.09 1.76 0.01"}, "run_times": ["a search for a fragment's poses with the learned potential PET-MAD (94 atoms): 790 s on 16 vCPUs (Intel Xeon).", "relaxations with a learned potential, and not DFT (94 atoms): 20 s on one shared H100.", "rev-vdW-DF2 relaxation of a slab, 5 runs (84 to 94 atoms): 24 to 790 s each on 16 vCPUs (AMD EPYC, Intel Xeon).", "rev-vdW-DF2 single point on a slab, with a search for lower electronic states, 4 runs (84 to 94 atoms): 22 to 735 s each on 16 vCPUs (AMD EPYC, Intel Xeon).", "r²SCAN+rVV10 single point on a slab, with a search for lower electronic states, 2 runs (84 to 94 atoms): 122 to 192 s each on 16 vCPUs (AMD EPYC, Intel Xeon).", "optB88-vdW single point on a slab, with a search for lower electronic states, 2 runs (84 to 94 atoms): 37 to 44 s each on 16 vCPUs (AMD EPYC).", "RPBE single point on a slab, with a search for lower electronic states, 2 runs (84 to 94 atoms): 27 to 55 s each on 16 vCPUs (AMD EPYC, Intel Xeon).", "rev-vdW-DF2 force constants of an adsorbate by finite differences in the DFT code, 2 runs (94 atoms): 1,591 to 2,148 s each on 16 vCPUs (Intel Xeon)."]}